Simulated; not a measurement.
{"formula": "K2AgCuCl6", "space_group": "C2/m", "property": "band gap", "method": {"name": "HSE06, without phonons or spin–orbit coupling", "program": "dft", "known_error": "In our tests HSE06 closed several narrow gaps, of up to 0.3 eV, and an optical one of 0.75 eV. A zero can also be false where the real crystal has a lower symmetry."}, "notes": ["The calculation keeps the crystal's symmetry, so it could miss a gap that needs orbitals or charges to order, or atoms to pair.", "The remaining notes are on the crystal's structure and ground state.", "r²SCAN binds monovalent Cu in halides too weakly against divalent Cu and the metal, by 0.3 to 0.5 eV for each Cu atom in our tests against measurement. So it makes the real CuCl, CuBr and CuI unstable, and halides with less Cu too stable.", "By the formula's charges, there are holes on its Cu, its Ag or its anions, which r²SCAN+rVV10 may spread too far. So the real crystal may have moments or a gap, as most other salts with such holes do in our calculations."], "values": {"band_gap_eV": 0.0}, "structure": {"cell": {"a": 9.703, "b": 9.835, "c": 6.858, "beta": 134.07}, "sites": [["K", "4g", 0, 0.251, 0], ["Ag", "2c", 0, 0, 0.5], ["Cu", "2d", 0, 0.5, 0.5], ["Cl", "4h", 0, 0.2646, 0.5], ["Cl", "4i", 0.2175, 0, 0.9947], ["Cl", "4i", 0.2938, 0, 0.5595]], "relaxed_in": "r²SCAN+rVV10", "starting_structure": "a calculated one from the Alexandria database"}, "ground_state": {"method": "r²SCAN+rVV10", "program": "dft", "energy_above_hull_meV_per_atom": 4, "band_gap_eV": 0.0, "magnetic_order": "none"}, "run_times": {"this_property": ["HSE06 single point with band energies (10 atoms, 4×4×4 k-mesh, bands at 4 k-points): 39 s on 16 vCPUs (Intel Xeon).", "HSE06 single point (10 atoms, 4×4×4 k-mesh): 24 s on 16 vCPUs (Intel Xeon).", "Together these used 17 vCPU-minutes."]}}